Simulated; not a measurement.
{"formula": "Sc2NiAg", "space_group": "P4/mmm", "property": "relaxed structure and formation energy", "method": {"name": "r²SCAN", "program": "dft", "known_error": "On alloys and other crystals with few anions or none in our tests, it missed measured formation enthalpies by 0.05 eV per atom and volumes by 1.5% on average. Its competing phases and elements may have used any of our builds. Put on one zero, their energies agreed within 0.13 meV per atom in nine of ten, but about one magnetic run in fifty ended in another state."}, "notes": ["A learned potential took the relaxation's first steps, and DFT finished it. No distortion of lower symmetry was looked for, except any that an order of spins or orbitals brings, so the crystal may be unstable against one.", "The hull is built from a list of measured and predicted phases of these elements, in the same method. Most of those were relaxed by a learned potential and then loosely by DFT, which in a few left the potential's cell as it was.", "In our tests the cohesive energies of 22 transition metals missed by 0.4 eV per atom on average, and a compound carries its elements' errors in proportion.", "The states at the Fermi level are averaged over about 0.1 eV.", "The formation energy is relative to hcp Sc (ferromagnetic in r²SCAN, unlike the real metal; the moments lower that metal by about 40 meV per Sc atom), ferromagnetic fcc Ni and fcc Ag."], "structure": {"cell": {"a": 4.648, "c": 3.298}, "sites": [["Sc", "2e", 0, 0.5, 0.5], ["Ni", "1a", 0, 0, 0], ["Ag", "1c", 0.5, 0.5, 0]], "relaxed_in": "r²SCAN", "before_relaxation": {"source": "a calculated one from the Alexandria database", "space_group": "P4/mmm", "cell": {"a": 4.649, "c": 3.367}, "sites": [["Sc", "2e", 0, 0.5, 0.5], ["Ni", "1a", 0, 0, 0], ["Ag", "1c", 0.5, 0.5, 0]]}}, "values": {"formation_energy_eV_per_atom": -0.299, "energy_above_hull_meV_per_atom": 68, "cohesive_energy_eV_per_atom": 4.19, "band_gap_eV": 0.0, "states_at_fermi_level_per_eV_per_atom": 0.74, "unenhanced_sommerfeld_coefficient_mJ_per_K2_per_mol_of_atoms": 1.74, "density_g_per_cm3": 5.98, "volume_Å3_per_atom": 17.81, "magnetic_order": "none", "dimensions_of_bonding": 3, "is_polar": false, "nearest_neighbours_Å": {"Sc–Ag": 2.85, "Sc–Ni": 2.85}, "neighbours": {"Sc": "4 Ni at 2.85 Å, 4 Ag at 2.85 Å and 6 Sc (4 at 3.29 and 2 at 3.30 Å)", "Ni": "8 Sc at 2.85 Å, 4 Ag at 3.29 Å and 2 Ni at 3.30 Å", "Ag": "8 Sc at 2.85 Å, 4 Ni at 3.29 Å and 2 Ag at 3.30 Å"}, "lowest_mixture_of_other_formulas": [{"formula": "Sc3Ni2Ag", "space_group": "P4/mmm", "share_of_atoms": 0.75, "formation_energy_eV_per_atom": -0.401, "structure_is_by_analogy": true}, {"formula": "ScAg", "space_group": "Pm-3m", "share_of_atoms": 0.25, "formation_energy_eV_per_atom": -0.266, "structure_is_from": "the Materials Project"}], "energy_above_that_mixture_meV_per_atom": 68}, "notes_on_the_results": {"notes": ["Another structure of this formula, one from Alexandria in space group P4/mmm too but with its atoms arranged differently, lies 66 meV per atom below the crystal. That structure has a formation energy of −0.365 eV per atom and 17.7 Å³ per atom, and is listed with 4 atoms in its primitive cell. On its own mesh of k-points, that structure's gap is zero in r²SCAN.", "No lower state came from starting with parallel or opposed spins."]}, "run_times": {"relaxation_and_ground_state": ["The learned potential PET-OMat, first guess at the structure, which DFT may not use (4 atoms): 7 s on 4 vCPUs (Intel Xeon).", "r²SCAN single point, 9 runs: from 5 s (4 atoms, 175 k-points, spin-polarised) to 53 s (8 atoms, 216 k-points, spin-polarised, light settings) on 4 vCPUs (Intel Xeon), summing to 2.5 min.", "r²SCAN relaxation (4 atoms, 504 k-points, 4 steps): 7 s on 4 vCPUs (Intel Xeon).", "r²SCAN relaxation (4 atoms, 2,800 k-points, 6 steps): 18 s on 16 vCPUs (Intel Xeon).", "r²SCAN single point with band energies (4 atoms, 588 k-points, bands at 282 k-points): 8 s on 4 vCPUs (Intel Xeon).", "Together these used 16 vCPU-minutes."]}}